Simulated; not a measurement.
{"formula": "La4PtPTe2", "space_group": "P2/m", "property": "relaxed structure and formation energy", "method": {"name": "r²SCAN+rVV10", "program": "dft"}, "notes": ["A learned potential took the relaxation's first steps, and DFT finished it. No distortion of lower symmetry was looked for, except any that an order of spins or orbitals brings, so the crystal may be unstable against one.", "The values with spin–orbit coupling rest on a further run, with no atom moved. All the others leave it out.", "The hull is built from a list of measured and predicted phases of these elements, in the same method. Most of those were relaxed by a learned potential and then loosely by DFT, which in a few left the potential's cell as it was.", "In our tests the cohesive energies of 22 transition metals missed by 0.4 eV per atom on average, and a compound carries its elements' errors in proportion.", "The states at the Fermi level are averaged over about 0.1 eV.", "A label such as La1 counts that element's sites, in the structure's order.", "Our list of phases has no other structure of this formula, so none was compared."], "structure": {"cell": {"a": 7.698, "b": 4.306, "c": 7.862, "beta": 109.2}, "sites": [["La", "2m", 0.2665, 0, 0.7768], ["La", "2n", 0.2321, 0.5, 0.2127], ["Pt", "1a", 0, 0, 0], ["P", "1e", 0.5, 0.5, 0], ["Te", "1f", 0, 0.5, 0.5], ["Te", "1g", 0.5, 0, 0.5]], "relaxed_in": "r²SCAN+rVV10", "before_relaxation": {"source": "a calculated one from the Alexandria database", "space_group": "P2/m", "cell": {"a": 7.685, "b": 4.333, "c": 7.858, "beta": 108.77}, "sites": [["La", "2m", 0.2658, 0, 0.779], ["La", "2n", 0.2374, 0.5, 0.2157], ["Pt", "1a", 0, 0, 0], ["P", "1e", 0.5, 0.5, 0], ["Te", "1f", 0, 0.5, 0.5], ["Te", "1g", 0.5, 0, 0.5]]}}, "values": {"formation_energy_eV_per_atom": -1.672, "energy_above_hull_meV_per_atom": 56, "cohesive_energy_eV_per_atom": 5.62, "band_gap_eV": 0.0, "states_at_fermi_level_per_eV_per_atom": 0.75, "unenhanced_sommerfeld_coefficient_mJ_per_K2_per_mol_of_atoms": 1.78, "density_g_per_cm3": 7.0, "volume_Å3_per_atom": 30.76, "magnetic_order": "none", "formation_energy_with_spin_orbit_eV_per_atom": -1.665, "band_gap_with_spin_orbit_eV": 0.0, "states_at_fermi_level_with_spin_orbit_per_eV_per_atom": 0.65, "dimensions_of_bonding": 3, "is_polar": false, "nearest_neighbours_Å": {"La–Pt": 2.94, "La–P": 2.98, "La–Te": 3.25}, "neighbours": {"La1": "2 P at 2.98 Å, 1 Pt at 3.11 Å and 3 Te (1 at 3.25 and 2 at 3.26 Å)", "La2": "2 Pt at 2.94 Å, 1 P at 3.05 Å and 3 Te at 3.31 Å", "Pt": "6 La (4 at 2.94 and 2 at 3.11 Å) [octahedron, angles 86 to 94°]", "P": "6 La (4 at 2.98 and 2 at 3.05 Å)", "Te1": "6 La (4 at 3.26 and 2 at 3.31 Å)", "Te2": "6 La (2 at 3.25 and 4 at 3.31 Å)"}, "lowest_mixture_of_other_formulas": [{"formula": "La2PTe", "space_group": "R-3m", "share_of_atoms": 0.375, "formation_energy_eV_per_atom": -1.913, "structure_is_from": "Alexandria"}, {"formula": "La6PTe5", "space_group": "C2/m", "share_of_atoms": 0.375, "formation_energy_eV_per_atom": -1.871, "structure_is_from": "Alexandria"}, {"formula": "LaPt", "space_group": "Cmcm", "share_of_atoms": 0.25, "formation_energy_eV_per_atom": -1.237, "structure_is_from": "the Materials Project"}], "energy_above_that_mixture_meV_per_atom": 56}, "notes_on_the_results": {"notes": ["Through its 2 P and 3 Te, La1 shares edges with 8 La, and corners with 9 La (La–P/Te–La 85 to 180°). Through its 1 P and 3 Te, La2 shares edges with 5 La, and corners with 10 La (La–P/Te–La 81 to 180°). That count leaves out Pt.", "The formation energy is relative to double hcp La, fcc Pt, black P (measured enthalpies usually start from red P or else from white P, which lies higher) and trigonal Te.", "No lower state came from starting with parallel or opposed spins. The first, coarse run had moments, which died in the relaxation."], "on_the_method": {"known_error": "On compounds with a large volume per atom in our tests, it missed measured formation enthalpies by 0.06 eV per atom and volumes by 1.7% on average. Its competing phases and elements may have used any of our builds. Put on one zero, their energies agreed within 0.13 meV per atom in nine of ten, but about one magnetic run in fifty ended in another state."}}, "run_times": {"relaxation_and_ground_state": ["The learned potential PET-MAD, first guess at the structure, which DFT may not use (8 atoms): 21 s on 4 vCPUs (AMD EPYC).", "r²SCAN+rVV10 single point, 3 runs (8 atoms): from 16 s (36 k-points, spin-polarised) to 16 s (128 k-points, light settings) on 4 vCPUs (AMD EPYC), summing to 48 s.", "r²SCAN+rVV10 single point, 9 runs: from 10 s to 47 s (both of those: 8 atoms, 140 k-points, spin-polarised, light settings) on 16 vCPUs (AMD EPYC), summing to 2.9 min.", "r²SCAN+rVV10 relaxation, 2 runs (8 atoms, 144 k-points, spin-polarised, 8 steps): 44 to 55 s each on 16 vCPUs (AMD EPYC).", "r²SCAN+rVV10 single point with band energies (8 atoms, 180 k-points, bands at 265 k-points): 17 s on 16 vCPUs (AMD EPYC).", "r²SCAN+rVV10 single point with density of states (8 atoms, 80 k-points, 640-point k-mesh for the density of states): 12 s on 16 vCPUs (AMD EPYC).", "r²SCAN+rVV10+SOC single point with density of states (8 atoms, 80 k-points, 640-point k-mesh for the density of states): 49 s on 16 vCPUs (AMD EPYC).", "Together these used 98 vCPU-minutes."]}}